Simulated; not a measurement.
{"formula": "TlCr5Se8", "space_group": "C2/m", "property": "relaxed structure and ground state", "method": {"name": "SCAN", "program": "VASP 6.6.1", "in_general": "The crystal is relaxed with density functional theory in VASP, a plane-wave PAW code, using SCAN, a meta-GGA functional, with spin. DFT starts from a learned potential's guess (PET-MAD or PET-OMat) where that lies near the starting structure, and from the starting structure too where the guess goes far. A few collinear magnetic orders are tried wherever a moment survives, and the relaxation keeps the starting symmetry unless such an order lowers it. All this is at 0 K, for perfectly ordered crystals, without zero-point energy, spin–orbit coupling, a Hubbard U or long-range dispersion forces. VASP gives the energies, forces and stresses, and our own optimiser moves the atoms and the cell, with the stress corrected for the finite cutoff.", "caveats": ["Spin–orbit coupling, which is left out, may narrow this gap. In our tests on 202 insulators with thallium, pooled over methods from PBE and r²SCAN to hybrids and G₀W₀, it took 0.15 eV off the gap in the median, and up to 1.0."]}, "structure": {"cell": {"a": 18.934, "b": 3.657, "c": 9.027, "beta": 105.43}, "sites": [["Tl", "2a", 0, 0, 0], ["Cr", "2d", 0, 0.5, 0.5], ["Cr", "4i", 0.1586, 0, 0.4796], ["Cr", "4i", 0.205, 0, 0.8324], ["Se", "4i", 0.0751, 0, 0.6537], ["Se", "4i", 0.2607, 0, 0.3431], ["Se", "4i", 0.3296, 0, 0.0123], ["Se", "4i", 0.4153, 0, 0.6752]], "relaxed_in": "SCAN", "starting_structure": "a measured one from the Crystallography Open Database", "before_relaxation": {"space_group": "C2/m", "cell": {"a": 18.699, "b": 3.594, "c": 8.942, "beta": 104.7}, "sites": [["Tl", "2a", 0, 0, 0], ["Cr", "2d", 0, 0.5, 0.5], ["Cr", "4i", 0.1571, 0, 0.4819], ["Cr", "4i", 0.2046, 0, 0.8336], ["Se", "4i", 0.0738, 0, 0.6613], ["Se", "4i", 0.2604, 0, 0.3425], ["Se", "4i", 0.3319, 0, 0.007], ["Se", "4i", 0.415, 0, 0.6789]]}}, "values": {"volume_Å3_per_atom": 21.52, "density_g_per_cm3": 6.04, "formation_energy_eV_per_atom": -0.792, "band_gap_eV": 1.09, "least_direct_gap_eV": 1.19, "magnetic_order": "antiferromagnetic", "net_spin_moment_μB_per_formula_unit": 0.0, "largest_atomic_spin_moment_μB": 2.8}, "measured": ["Measured at an unlisted temperature: a = 18.699 Å, b = 3.594 Å, c = 8.942 Å and β = 104.70° (Klepp and Boller, Journal of Solid State Chemistry 48, 388, 1983; COD 1536714). The relaxed volume is 3.7% larger. In the measured cell, the relaxed fractional coordinates put every atom within 0.08 Å of its measured place."], "notes_on_the_results": {"notes": ["Relaxed TlCr₅Se₈: space group C2/m, 14 atoms in the primitive cell, 21.52 Å³ per atom, 6.04 g/cm³", "Neighbours: Tl has 10 Se (4 at 3.47, 4 at 3.74 and 2 at 3.76 Å) and 2 Tl at 3.66 Å. Cr1 has 6 Se (4 at 2.50 and 2 at 2.53 Å) [CrSe₆ octahedron, angles 86 to 94°]. Cr2 and Cr3 have 6 Se at 2.48 to 2.63 Å and 1 Cr at 3.07 Å [CrSe₆ octahedron, angles 84 to 97°]. Se1 has 4 Cr (2 at 2.50, 1 at 2.51 and 1 at 2.56 Å) and 1 Tl at 3.76 Å. Se2 has 5 Cr (1 at 2.55, 2 at 2.61 and 2 at 2.63 Å). Se3 and Se4 have 3 Cr at 2.48 to 2.53 Å and 2 Tl at 3.47 to 3.74 Å.", "Formation energy: −0.792 eV per atom, from hcp Tl (space group P6_3/mmc), antiferromagnetic bcc Cr (space group Im-3m) and trigonal Se (space group P3_121).", "Magnetism: undecided, since the lowest states are too close to rank with confidence. One has a net moment of 3.0 μB per formula unit, and the results here are for another, which is antiferromagnetic, with no net moment. Spins are opposed in all of the Cr2–Cr3 pairs at 3.07 Å and in none of the Cr3–Cr3 pairs at 3.56 Å. The moments within atomic spheres, whose radii are about 0.4 of each atom's shortest bond and so grow with it, are Cr1 ±2.80, Cr2 ±2.79, Cr3 ±2.80, Se1 ±0.05, Se3 ±0.10, Se4 ±0.08 μB.", "This is the lowest state found from 33 collinear starts. On the structure relaxed from parallel spins, rougher runs with fewer k-points give the states these energies in meV per Cr, by the share of pairs that are opposed: parallel, 0; this order (all of Cr2–Cr3 at 3.15 Å, none of Cr1–Cr2 at 3.56 Å, all of Cr2–Cr2 at 3.86 Å, all of Cr1–Cr3 at 4.61 Å and all of Cr2–Cr3 at 4.83 Å), +0.1; all of Cr2–Cr3 at 3.15 Å, none of Cr1–Cr2 at 3.56 Å, none of Cr2–Cr2 at 3.86 Å, all of Cr1–Cr3 at 4.61 Å and all of Cr2–Cr3 at 4.83 Å, +2.7. With each relaxed and with the full k-points, this state lies 3.9 meV per Cr below parallel spins. In the rougher runs, an opposed order at +5.4 meV per Cr has a gap in SCAN that is 0.27 eV wider than parallel spins'. The list leaves out further states, from +4.1 up.", "Band gap (SCAN): 1.09 eV, indirect. The least direct gap is 1.19 eV. That is in the zone of the magnetic cell, which is twice as large as the crystal's primitive cell and folds its bands. Spin–orbit coupling, which is left out, may narrow this gap. In our tests on 202 insulators with thallium, pooled over methods from PBE and r²SCAN to hybrids and G₀W₀, it took 0.15 eV off the gap in the median, and up to 1.0."]}, "run_times": {"this_calculation": ["VASP, SCAN single point, 2 runs (14 atoms, light settings): 7.2 min (25 k-points, spin-polarised) and 20 min (36 k-points) on 4 vCPUs (AMD EPYC).", "VASP, SCAN single point, 36 runs (spin-polarised): from 3.2 min (14 atoms, 36 k-points, light settings) to 86 min (56 atoms, 16 k-points, light settings) on 16 vCPUs, summing to 8.6 h.", "The learned potential PET-OMat, finite-difference Hessian to precondition DFT's relaxation, 7 runs: from 8 s (14 atoms) to 13 s (28 atoms) on 4 vCPUs, summing to 74 s.", "VASP, SCAN relaxation, 2 runs (14 atoms, 40 k-points, spin-polarised, 5 steps): 31 to 46 min each on 16 vCPUs (AMD EPYC).", "VASP, SCAN relaxation, 5 runs (spin-polarised): from 14 min (14 atoms, 80 k-points, 3 steps) to 55 min (28 atoms, 40 k-points, 3 steps) on 32 vCPUs, summing to 2.3 h.", "VASP, SCAN single point with band energies (28 atoms, 40 k-points, bands at 125 k-points, spin-polarised): 91 min on 32 vCPUs (AMD EPYC).", "Together these used 280 vCPU-hours."]}}